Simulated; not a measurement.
{"material": "amorphous As₁₁Se₈₉", "nominal_atomic_percent": {"As": 11.0, "Se": 89.0}, "how_its_cells_were_made": "A learned potential (a NEP) cooled 6 melts of about 100 atoms (starting temperature 1200 K) at 0.7 K/ps, under 0.3 GPa, and another, PET-MAD, annealed them. VASP, in r²SCAN+rVV10 without spin, then relaxed each glass's atoms and volume at 0 K. The melts were cooled under a load, which was chosen to bring six trial glasses near their measured densities. So fast a quench leaves more disorder than a real glass has, and the composition may really crystallise or unmix.", "cell": "Number 4 of 6. One cell's values scatter about the glass's.", "atoms_in_the_cell": {"As": 10, "Se": 87}, "structure": {"method": "A learned potential's quench, last relaxed in r²SCAN+rVV10 by our DFT code.", "cubic_cell_side_angstrom": 14.484, "positions_angstrom": {"As": [[2.65, 11.77, 5.09], [6.96, 1.1, 3.52], [14.07, 4.79, 5.01], [4.53, 5.22, 4.81], [13.31, 12.5, 7.19], [3.08, 8.19, 3.35], [12.17, 14.04, 3.25], [7.78, 8.21, 9.04], [2.25, 13.99, 7.69], [5.65, 0.73, 6.91]], "Se": [[2.57, 4.25, 9.9], [13.7, 2.39, 4.91], [8.85, 7.5, 1.96], [12.98, 10.96, 9.08], [7.84, 0.01, 7.61], [14.05, 1.41, 0.92], [1.74, 4.22, 3.47], [2.8, 3.51, 12.03], [1.42, 10.19, 6.45], [7.78, 3.21, 9.42], [4.29, 10.4, 12.31], [12.81, 8.84, 8.11], [5.3, 2.98, 0.94], [9.86, 0.01, 2.67], [6.39, 6.23, 8.94], [9.34, 13.84, 12.45], [14.31, 9.54, 1.95], [7.18, 10.98, 6.71], [8.0, 0.9, 9.78], [0.54, 9.56, 11.54], [1.13, 4.47, 1.28], [8.73, 12.1, 13.88], [6.1, 13.84, 4.93], [13.18, 3.14, 9.67], [11.45, 1.05, 7.6], [4.53, 13.68, 8.37], [11.48, 11.8, 3.78], [0.28, 5.54, 12.62], [11.05, 13.28, 7.13], [2.55, 12.97, 11.53], [2.17, 3.14, 6.62], [3.71, 10.86, 0.08], [14.21, 7.86, 0.29], [4.52, 6.84, 12.06], [6.19, 5.49, 11.17], [0.32, 13.25, 12.04], [4.44, 1.81, 11.57], [11.24, 7.19, 12.0], [9.19, 6.38, 12.83], [9.83, 4.06, 8.68], [13.0, 13.77, 0.94], [0.8, 12.38, 3.61], [9.34, 7.4, 7.36], [13.11, 4.11, 13.3], [1.26, 1.11, 9.27], [1.53, 8.69, 13.5], [11.67, 7.3, 4.33], [2.14, 13.32, 1.85], [12.61, 5.6, 7.05], [3.19, 8.6, 9.24], [8.23, 11.25, 2.98], [10.78, 9.19, 6.89], [9.4, 5.68, 0.58], [2.56, 10.7, 8.47], [4.23, 4.18, 7.01], [6.91, 10.24, 1.31], [8.45, 1.33, 13.37], [10.08, 2.28, 2.14], [10.97, 8.44, 2.43], [4.75, 1.93, 2.97], [8.28, 9.89, 4.88], [7.97, 4.58, 4.02], [6.72, 6.11, 5.3], [3.78, 0.0, 12.88], [10.34, 2.35, 14.27], [7.93, 2.56, 5.25], [13.89, 1.93, 12.99], [12.11, 10.85, 13.04], [14.07, 5.18, 8.79], [1.84, 1.09, 1.98], [6.05, 9.17, 7.62], [1.09, 7.83, 10.07], [5.91, 8.74, 12.51], [3.31, 7.19, 5.52], [10.87, 9.48, 11.63], [5.57, 12.12, 0.74], [10.74, 11.32, 0.42], [11.2, 3.91, 10.63], [4.03, 10.39, 3.71], [12.42, 5.25, 3.35], [2.57, 0.96, 5.77], [2.88, 5.63, 0.14], [11.44, 2.19, 5.54], [13.98, 14.25, 9.97], [0.71, 8.36, 3.77], [13.14, 10.99, 5.25], [4.9, 5.25, 1.3]]}}, "density": {"method": "The volume that VASP's r²SCAN+rVV10 gave after the learned potential's quench.", "known_error": "It was about 4% under the measured density in 32 chalcogenide glasses and films.", "g_per_cm3": 4.16}, "thermal_conductivity": {"method": "Calculated by the harmonic theory of Allen and Feldman, in r²SCAN+rVV10 without spin, by our plane-wave PAW DFT code. That relaxed the cell's atoms again at its volume, to 0.003 eV/Å, and found its force constants by perturbation theory, at 300 eV and Γ. They were interpolated to 4×4×4 wavevectors. The long-ranged forces of the Born charges are left out in this cell, where the filled and empty levels at that k-point, which may be a defect's, lie within 0.5 eV, and the levels there are smeared by 0.05 eV. A mode's diffusivity sums its couplings to the others by the heat flux, and we gave that sum's delta function a Gaussian's standard deviation of 0.34 meV, which is four spacings of the lower half of the modes. The modes have Bose–Einstein statistics, and the structure is frozen at every temperature. Anharmonicity, the long free paths of sound waves, any electrons' heat and a film's interfaces are left out.", "known_error": "It usually reads low, and it failed its check on changes. For about 35 chalcogenide glasses and films at room temperature, it gave a median of about 0.75 of the measured value, and 0.6 to 1.15 for eight in ten. Most bulk selenides read about 0.7, as did Ge₂Sb₂Te₅, the best-measured film, while one laboratory's films and two Te-rich glasses mostly read high. It followed the changes among bulk Ge–Ga–Se glasses, but among like tellurides it did worse than assuming none. Other temperatures are unchecked, and many such glasses soften or crystallise below 600 K.", "cautions": ["Some of these results are doubtful; see the notes after them."], "at_300_k_w_per_m_k": 0.135, "along_x_y_and_z_at_300_k_w_per_m_k": [0.123, 0.14, 0.144], "by_temperature_w_per_m_k": {"100 K": 0.125, "150 K": 0.131, "200 K": 0.133, "250 K": 0.135, "300 K": 0.135, "400 K": 0.136, "500 K": 0.137, "600 K": 0.137}, "notes_on_the_results": {"cautions": ["In this cell, some interpolated modes away from Γ are imaginary, and are left out."]}}, "run_times": ["r²SCAN+rVV10 relaxation, perturbation theory and Allen–Feldman sums in our DFT code (97 atoms): 1,045 s on 16 vCPUs (AMD EPYC)."]}